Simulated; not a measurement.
{"formula": "RbHgSe", "space_group": "Pmm2", "property": "spin–orbit splittings at the band edges", "method": {"name": "r²SCAN with spin–orbit coupling", "program": "dft", "known_error": "In our tests on 11 semiconductors with no atom heavier than tellurium, r²SCAN's split-off energies were typically 5% under the measured ones (in Carrier and Wei, arXiv:cond-mat/0403409), while its gaps are usually too narrow, and its spin splittings have had only one test against measurement (Sakano et al., arXiv:1205.3005)."}, "notes": ["The bands, and so the gap, were made self-consistent with spin–orbit coupling, with no atom moved.", "Coordinates of k are in the reciprocal axes of the conventional cell.", "The remaining notes are on the crystal's structure and ground state.", "The gap in r²SCAN+rVV10 is typically 20 to 30% too narrow, by our tests.", "With spin–orbit coupling a gap in r²SCAN+rVV10 is usually too narrow, so it needn't be nearer the real one than the gap without."], "caution": "The crystal's structure or ground state is in some doubt; see the notes after the results.", "values": {"r²SCAN_gap_without_the_coupling_eV": 1.84, "r²SCAN_gap_with_the_coupling_eV": 1.67, "valence_top_at": "near k = (0.02, 0.5, 0)", "conduction_bottom_at": "near k = (0, 0.02, 0.5)", "valence_spin_splitting_meV": 8, "valence_spin_splitting_coefficient_α_eV_Å": 0.14, "conduction_spin_splitting_meV": 8, "conduction_spin_splitting_coefficient_α_eV_Å": 0.31}, "structure": {"cell": {"a": 4.878, "b": 10.7, "c": 4.845}, "sites": [["Rb", "2g", 0, 0.2432, 0], ["Hg", "1c", 0.5, 0, 0.4892], ["Hg", "1d", 0.5, 0.5, 0.8297], ["Se", "2h", 0.5, 0.2277, 0.4965]], "relaxed_in": "r²SCAN+rVV10", "starting_structure": "a calculated one from the Alexandria database"}, "ground_state": {"method": "r²SCAN+rVV10", "program": "dft", "energy_above_hull_meV_per_atom": 126, "magnetic_order": "none"}, "notes_on_the_results": {"notes": ["Without the coupling, neither edge is a threefold level that lies clear of the other bands, so no split-off energy is given.", "Spins at the valence edge: the band's two branches lie 7.6 meV apart. The edge lies 0.027 Å⁻¹ from the zone-boundary point k = (0, 0.5, 0), where time reversal makes them meet, and under 1 meV higher than the band there. Near that point they part by 2αk, with a linear coefficient α of 0.14 eV Å along [1 0 0] and next to nothing across it. The spins keep mostly to one axis, along [0 1 0]. Their component along it makes up 100% of their squared length, with each direction of k weighted by its splitting squared. But the spin–orbit field that splits the branches keeps less to one axis than the spins do, since they follow it more fully along some axes than along others. The field's share, which is the largest α² over the sum of α² along α's three principal axes, is 96%, and counts as the overall share. Rashba's pattern makes up 45% of the spins' squared length, with the same weights.", "Spins at the conduction edge: the band's two branches lie 7.6 meV apart. The edge lies 0.012 Å⁻¹ from the zone-boundary point k = (0, 0, 0.5), where time reversal makes them meet, and 1.5 meV lower than the band there. Near that point they part by 2αk, with a linear coefficient α of 0.31 eV Å along [0 1 0] and next to nothing across it. The spins keep mostly to one axis, along [1 0 0]. Their component along it makes up 100% of their squared length, with each direction of k weighted by its splitting squared. Rashba's pattern makes up 55% of the spins' squared length, with the same weights.", "The remaining notes are on the crystal's structure and ground state.", "The crystal's relaxation moved far from the starting structure."]}, "run_times": {"this_property": ["r²SCAN single point, 2 runs (6 atoms): 12 s (48 k-points) and 37 s (168 k-points) on 4 vCPUs (Intel Xeon).", "r²SCAN single point with band energies, 2 runs (6 atoms, 48 k-points): 11 s (bands at 44 k-points) and 28 s (bands at 76 k-points) on 4 vCPUs.", "r²SCAN+SOC single point with band energies (6 atoms, 48 k-points, with a search for the band edges over many further k-points): 25 s on 16 vCPUs (AMD EPYC).", "Together these used 13 vCPU-minutes."]}}